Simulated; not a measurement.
{"property": "core-level binding energies and their shifts (XPS)", "surface": "α-cristobalite SiO₂(101) with 4.9 NH₂ per nm²", "species": "HBr (hydrogen bromide), after a reaction on the surface. It is split into Br (with no bond to the surface) and H (bonded to the surface's N). Within the adsorbate 1 Br–H bond opened.", "structure_from": "r²SCAN+rVV10 in our DFT code relaxed it, after a search with a learned potential. That search was for the whole adsorbate and met this product on the way, so other products may lie lower, and the barrier to it wasn't calculated. In that functional it lies at -0.97 eV from the clean slab and the free adsorbate.", "series": ["Core levels of the products of the adsorption of the hydrogen halides on α-cristobalite SiO₂(101) with 4.9 NH₂ per nm², changing the halogen", "Core levels of the products of the adsorption of HBr on α-cristobalite SiO₂(101), changing how the surface is ended"], "slab": "The slab was cut from the bulk crystal, with two sheets of tetrahedra. Its lowest layers are held at the bulk's places, and their cut bonds are capped with H. Its top was annealed with the learned potential PET-MAD-S 1.6, and r²SCAN+rVV10 then chose among several forms. Here its cell has 56 O, 32 Si, 25 H, 8 N and Br in all, on 1.63 nm², which makes 0.61 of the added species per nm². Its top sheet keeps the crystal's tilts. In r²SCAN+rVV10 another pattern of tilts is lower, by 9 meV for each NH₂. The clean face is metastable, as a rearranged form of a slab of 120 atoms lies about 0.1 eV lower in r²SCAN+rVV10.", "definition": "A binding energy is the energy that takes one electron out of that atom's core shell, with the other electrons relaxed and the nuclei held, as in the main line of an X-ray photoelectron spectrum (XPS). It counts from the clean face's vacuum level, with the substrate's own lines held where they are on the clean face, as spectra are aligned in practice. A measured spectrum counts from the sample's Fermi level, and so lies several eV lower, so it's the distances between the lines here, the substrate's included, that compare with one. A shift is this line less the other, so that a positive one is a higher binding energy. Its initial-state part is the change in the depth of the shell's Kohn–Sham level without a hole, and its final-state part is the rest, which is negative where the hole is better screened. Satellites, multiplets and vibrations are left out.", "method": "Plane-wave PAW DFT in VASP 6.6.1, in r²SCAN, HSE06 and PBEsol, all on that one structure, with a cutoff of 450 eV, real-space projectors, Gaussian smearing of 0.05 eV, the Γ point, and the Coulomb kernel cut off across the vacuum. The PAW files are O, Si_GW, H, N_GW and Br_GW. Each energy is the difference of two self-consistent total energies, with and without the hole (ΔSCF). The hole is spherical and has no spin, and the rest of the core is frozen. The runs have no spin. The electron leaves the slab. Our own classical correction turns the thin slab, with a hole in every cell, into a thick solid with one hole. It treats the hole as a charge in a layered dielectric (after Komsa and Pasquarello, Phys. Rev. Lett. 110, 095505, 2013), whose permittivity is the slab's own answer to a field in r²SCAN. With a hole the bands' fillings are held, with few or no empty bands, so VASP's warnings of too few bands and of their order are expected. The energy is minimised until a step gains under 3 meV, or for at most 16 steps (twice, if those still gain over 30), in PBEsol from the ground state's orbitals, and then in each other functional from the last one's. That aims at the state which grows out of the ground state, though where the hole pulls an empty level down, electrons can drift into it. Charges are Bader's, from critic2, and count the hole's own. They're only a rough guide to a shift, since a hole makes its atom's basin swell, and the border between two atoms of one element moves easily. So a species' gain of Bader electrons overstates what the hole draws from the slab, most of all where its atom is bonded to the surface. A bond here is a distance within about 0.4 Å of the sum of two covalent radii.", "scale": "The calculation gives only differences, so each functional is made to match one measured line of each element, which no shift depends on: Br 3d5/2 at 77.36 eV in HBr gas (as given by Beach, 1985); N 1s at 405.52 eV in NH3 gas (as given by Jana and Herbert, 2023); O 1s at 539.9 eV in H2O gas (as given by Ozaki et al., 2016); Si 2p3/2 at 107.1 eV in SiH4 gas (our estimate from the 107.3 eV that Ozaki et al., 2016 give for Si 2p, which we take for the doublet's centre).", "known_errors": "Our lab check was on OH, water and small molecules on oxides, half of them on TiO₂. r²SCAN missed 14 measured shifts between two lines of one element in one sample by 0.30 eV on average, or 11% of their mean size (HSE06 by 0.31 eV and PBEsol by 0.29 eV), and by 1.1 at most, and had the right sign in 14 of the 14 of 0.2 eV or more. It missed 4 distances between lines of unlike elements by 0.34 eV on average, or 0.16% (HSE06 by 0.26 eV and PBEsol by 0.53 eV), and by 0.5 at most. That met our own marks. It had no case like this one, with such a species on this sort of substrate, so these values' errors may be larger. On the molecules by which we chose the PAW files, r²SCAN's shifts differed on average from those of all-electron PySCF, whose whole core relaxes, by 0.08 eV for Br (3%; 4 molecules; 0.01 eV in the final-state part alone), 0.04 eV for N (1%; 8 molecules; 0.02 eV in the final-state part alone), 0.03 eV for O (2%; 8 molecules; 0.05 eV in the final-state part alone) and 0.18 eV for Si (7%; 6 molecules; 0.11 eV in the final-state part alone). In tests on a few insulators and semiconductors, a line moved by 0.03 eV on average and 0.16 at most with the holes twice as far apart, at the same coverage (21 holes, in PBEsol); by 0.03 eV on average and 0.10 at most with a thicker slab (9 holes, in PBEsol); by 0.01 eV on average and 0.08 at most with a finer k-mesh (15 holes, in PBEsol); by 0.03 eV on average and 0.13 at most with a cutoff of 600 eV and exact projectors (9 holes, in r²SCAN). Between our thin slabs of one compound, the distance of the substrate's own lines from each other varies by up to about 0.4 eV (0.7 in SrTiO₃). No shift of a surface species from a free molecule was checked against measurements, and such a one also has the error of the face's vacuum level. The lines are for this coverage, and include the field of the species in the other cells. In three PBEsol tests outside metals, a quarter of the coverage moved a line by 0.14 to 0.37 eV, or 14 to 27% of the species' change to the vacuum level. A line also depends on its structure: bonds 0.02 Å shorter moved one molecule's Hf 4f by 0.22 eV.", "substrate": {"about": "Its own lines are of a hole on one atom near the clean slab's middle, which is only 4 Å under its outermost atoms, moved by their initial-state shifts to the mean of that element's atoms there.", "binding_energy_eV": {"Si 2p3/2": {"r²SCAN": 107.02, "HSE06": 107.04, "PBEsol": 106.8}, "O 1s": {"r²SCAN": 536.35, "HSE06": 536.3, "PBEsol": 536.35}}, "electronic_permittivity_in_the_slab's_middle_in_r²SCAN": 2.2, "change_of_the_vacuum_level_from_the_clean_face's_in_r²SCAN_eV": 1.16}, "lines": [{"line": "Br 3d5/2", "atom": "Br1", "which_is": "Br (which has no bond to the surface)", "atoms_like_it_with_itself": 1, "hydrogen_bonds": ["accepted from N, 2.48 Å from the H", "accepted from N, 2.01 Å from the H"], "height_over_the_clean_face's_outermost_heavy_atom_ang": 1.6, "binding_energy_eV": {"r²SCAN": 71.44, "HSE06": 71.39, "PBEsol": 71.54}, "shifts": [{"from": "free HBr's Br bonded to H", "eV": {"r²SCAN": -5.92, "HSE06": -5.97, "PBEsol": -5.82}, "initial-state_part_in_r²SCAN_eV": -4.18, "final-state_part_in_r²SCAN_eV": -1.74}], "in_r²SCAN": {"bader_charge_without_and_with_the_hole_e": [-0.77, 0.06], "species'_gain_of_bader_electrons_with_the_hole": 0.17, "correction_for_the_hole's_images_already_included_eV": 2.2}}, {"line": "N 1s", "atom": "N2", "which_is": "surface N bonded to 3 H and Si", "atoms_like_it_with_itself": 1, "bond_lengths_ang": {"H": [1.02, 1.04, 1.1], "Si": [1.8]}, "hydrogen_bonds": ["donated to N, 2.17 Å from the H", "donated to Br, 2.01 Å from the H"], "height_over_the_clean_face's_outermost_heavy_atom_ang": -0.1, "binding_energy_eV": {"r²SCAN": 404.9, "HSE06": 404.96, "PBEsol": 404.78}, "in_r²SCAN": {"bader_charge_without_and_with_the_hole_e": [-1.54, -1.47], "correction_for_the_hole's_images_already_included_eV": 2.05}}], "agreement_of_the_functionals": {"shifts_whose_sign_they_agree_on": 1, "shifts_whose_sign_they_disagree_on": 0, "their_mean_span": "0.15 eV, or 3% of the shifts' mean size"}, "clean_face's_top_atoms'_binding_energies_in_r²SCAN_eV": ["N bonded to 2 H and Si, 0.0 Å deep: 403.10", "N bonded to 2 H and Si, 0.4 Å deep: 403.08"], "structure": {"about": "In Å, with z along the outward normal. The atoms with lines are numbered, and the rest of the species and the slab's nearest atoms follow.", "cell_ang": [[12.857, 0.0, 0.0], [-2.052, 12.692, 0.0], [0.0, 0.0, 20.0]], "atoms": ["Br1 0.00 0.00 0.00", "N2 -2.64 -0.05 -1.62", "H -3.49 0.24 -1.13", "H -2.73 -1.07 -1.78", "H -1.76 0.05 -0.98", "Si -2.44 0.80 -3.20", "H 0.66 -2.25 -0.82", "O -2.28 -0.38 -4.26", "O -1.17 1.76 -3.06", "O -3.78 1.64 -3.46", "N -2.41 -3.20 -1.98", "H -1.45 -3.15 -1.63", "N -6.08 -0.14 -1.92", "N 0.92 -2.99 -1.49", "O -0.06 -1.48 -3.46", "H -2.99 -3.58 -1.25"]}, "run_times": ["the ground state of a slab in VASP, in PBEsol and then r²SCAN and then HSE06, with its answer to a field (122 atoms): 1,024 s on 16 vCPUs (Intel Xeon).", "a core hole of a slab in VASP, in PBEsol and then r²SCAN and then HSE06, 2 runs (122 atoms): 750 to 857 s each on 16 vCPUs (AMD EPYC)."]}